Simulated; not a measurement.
{"series": "Nb on Mo's site in different crystals", "what_changes": "the host, in order of its band gap", "about": "These values are gathered from the members' own records, and the series may have further members that aren't given here. A pair of members is compared in the methods that have both. The methods disagree on it if two put it in opposite orders, each by more than any stated margin, and it's otherwise too close to tell if one is within that margin. Signs are counted likewise. A percentage is null where the mean size is within the margin. Agreement between methods doesn't show that they're right.", "quantities": [{"quantity": "the acceptor level, at which it turns negative, in eV above the valence-band top", "methods_and_checks": ["Each member is one guest atom in a supercell at one k-point, corrected for the cell's size, and usually by a larger cell in r²SCAN, which in narrow gaps has four. With VASP its structures were searched for in PBEsol and relaxed in r²SCAN, with rVV10 where that is named. The hybrids HSE06 and DD-RSH-CAM, in our DFT code, start mainly from those and from each other's, and r²SCAN's levels are set against HSE06's band edges, so the three aren't independent. Spin–orbit coupling is left out. Where an element has several sites, members may be on different ones. A value that isn't settled is left out, and the members' own records have further doubts. On 104 measured levels r²SCAN was 14% of the gap off on average, which passed our mark. It missed on 3d metals on a site and in Ge. On 105 measured levels HSE06 was 13% of the gap off on average, which passed our mark. It missed on 3d metals on a site, on interstitials and in Ge. On 98 measured levels DD-RSH-CAM was 16% of the gap off on average, which passed our mark. It missed on 3d metals on a site, on interstitials, in Ge, on single acceptors, on interstitial hydrogen and on 3d metals. The tests of the method as it's run here weren't blind: the calculation, and our rules for which values count, were refined after results on those cases had been seen, though nothing was fitted to them. In earlier blind tests against measurement, all three passed our mark on hydrogen and missed it on single donors, and r²SCAN passed it on 3d metals and missed it on single acceptors. A level in the gap is never negative, so the tally of signs says nothing here."], "members": [{"member": "MoTe2 (P6_3/mmc)", "note": "A hydrogen-like model gives it in r²SCAN+rVV10. A spread carrier makes it less sure in HSE06 and DD-RSH-CAM.", "r²SCAN+rVV10": 0.08, "HSE06": 0.13, "DD-RSH-CAM": 0.16}, {"member": "MoSe2 (P6_3/mmc)", "note": "A hydrogen-like model gives it in r²SCAN+rVV10. A spread carrier makes it less sure in HSE06 and DD-RSH-CAM.", "r²SCAN+rVV10": 0.08, "HSE06": 0.1, "DD-RSH-CAM": 0.14}, {"member": "MoS2 (P6_3/mmc)", "note": "A hydrogen-like model gives it in each method.", "r²SCAN+rVV10": 0.09, "HSE06": 0.09, "DD-RSH-CAM": 0.09}, {"member": "MoS2 (R3m)", "note": "A hydrogen-like model gives it in each method.", "r²SCAN+rVV10": 0.08, "HSE06": 0.08, "DD-RSH-CAM": 0.08}], "agreement": {"margin": 0.05, "all methods": {"on_each_member's_sign": {"agree": 4, "disagree": 0}, "on_each_pair's_order": {"agree": 0, "disagree": 0, "too_close_to_tell": 6}}, "HSE06 against r²SCAN+rVV10": {"on_each_member's_sign": {"agree": 4, "disagree": 0}, "on_each_pair's_order": {"agree": 0, "disagree": 0, "too_close_to_tell": 6}, "mean_difference": 0.0175, "mean_absolute_difference_as_percent_of_the_mean_size": 21.2, "mean_absolute_difference_in_changes_between_members_as_percent_of_their_mean_size": null}, "DD-RSH-CAM against r²SCAN+rVV10": {"on_each_member's_sign": {"agree": 4, "disagree": 0}, "on_each_pair's_order": {"agree": 0, "disagree": 0, "too_close_to_tell": 6}, "mean_difference": 0.035, "mean_absolute_difference_as_percent_of_the_mean_size": 42.4, "mean_absolute_difference_in_changes_between_members_as_percent_of_their_mean_size": null}}}, {"quantity": "formation energy from the elements at 0 K, with the Fermi level in mid-gap, in eV", "methods_and_checks": ["The guest comes from its element at 0 K, and any atom that it replaces returns to its own, so no compound limits their chemical potentials. The Fermi level is in the middle of HSE06's gap, and each method has its own lowest charge there. The elements have r²SCAN's structures and magnetic orders in each method, but for weak moments and moves worth under 0.05 eV, and any change that r²SCAN found in a larger supercell is added in each. Unless it's noted otherwise, the r²SCAN and rev-vdW-DF2 values are VASP's, shifted by our DFT code's difference from it on single points in r²SCAN. The HSE06 value comes from the same code and supercells as its levels, with no dispersion forces. The rev-vdW-DF2 value comes from single points in VASP on r²SCAN's structures and spins, at each charge within 0.5 eV of the lowest in r²SCAN. HSE06's and rev-vdW-DF2's formation energies haven't been checked against measurements."], "members": [{"member": "MoTe2 (P6_3/mmc)", "note": "HSE06's value rests on elemental Mo and Nb, and a hybrid is poorly suited to a metal with partly filled d bands.", "r²SCAN+rVV10": -0.88, "HSE06": -1.1, "rev-vdW-DF2": -0.81}, {"member": "MoSe2 (P6_3/mmc)", "note": "HSE06's value rests on elemental Mo and Nb, and a hybrid is poorly suited to a metal with partly filled d bands.", "r²SCAN+rVV10": -1.13, "HSE06": -1.31, "rev-vdW-DF2": -0.98}, {"member": "MoS2 (P6_3/mmc)", "note": "HSE06's value rests on elemental Mo and Nb, and a hybrid is poorly suited to a metal with partly filled d bands.", "r²SCAN+rVV10": -1.24, "HSE06": -1.39, "rev-vdW-DF2": -1.14}, {"member": "MoS2 (R3m)", "note": "HSE06's value rests on elemental Mo and Nb, and a hybrid is poorly suited to a metal with partly filled d bands.", "r²SCAN+rVV10": -1.25, "HSE06": -1.41, "rev-vdW-DF2": -1.15}], "agreement": {"margin": 0.1, "all methods": {"on_each_member's_sign": {"agree": 4, "disagree": 0}, "on_each_pair's_order": {"agree": 3, "disagree": 0, "too_close_to_tell": 3}}, "HSE06 against r²SCAN+rVV10": {"on_each_member's_sign": {"agree": 4, "disagree": 0}, "on_each_pair's_order": {"agree": 3, "disagree": 0, "too_close_to_tell": 3}, "mean_difference": -0.178, "mean_absolute_difference_as_percent_of_the_mean_size": 15.8, "mean_absolute_difference_in_changes_between_members_as_percent_of_their_mean_size": 18.9}, "rev-vdW-DF2 against r²SCAN+rVV10": {"on_each_member's_sign": {"agree": 4, "disagree": 0}, "on_each_pair's_order": {"agree": 5, "disagree": 0, "too_close_to_tell": 1}, "mean_difference": 0.105, "mean_absolute_difference_as_percent_of_the_mean_size": 9.3, "mean_absolute_difference_in_changes_between_members_as_percent_of_their_mean_size": 19.7}}}]}